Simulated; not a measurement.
{"formula": "Y3Co2Al5", "space_group": "P4/mbm", "property": "altermagnetism and spin splitting", "method": {"name": "r²SCAN", "program": "The DFT code and BoltzTraP2 26.3.1", "known_error": "Its classing of a given order agreed with a second analysis for all 137 antiferromagnets in our tests, and r²SCAN overstated the largest splitting by 40% in the one metal that we set against photoemission (Yang et al., arXiv:2405.12575)."}, "notes": ["The remaining notes are on the crystal's structure and ground state.", "r²SCAN puts the magnetic metals Cr, Fe and Co too low in energy beside many of their compounds, so one that has been made can seem unstable, most of all where that element is among its competing phases.", "r²SCAN can give a metal moments that are too large, or that the real one lacks, and can choose the wrong order."], "structure": {"cell": {"a": 9.589, "c": 4.039}, "sites": [["Y", "2a", 0, 0, 0], ["Y", "4g", 0.1767, 0.6767, 0], ["Co", "4g", 0.3842, 0.8842, 0], ["Al", "2c", 0, 0.5, 0.5], ["Al", "8j", 0.0684, 0.2313, 0.5]], "relaxed_in": "r²SCAN", "starting_structure": "a guess, made by putting other elements into another crystal's structure, and relaxing or resizing it with learned potentials"}, "values": {"is_altermagnet": true, "largest_spin_moment_within_a_sphere_μB": 0.67, "wave_type": "d", "mean_splitting_in_the_top_1_eV_of_filled_states_eV": 0.027, "mean_splitting_in_the_bottom_1_eV_of_empty_states_eV": 0.028, "largest_splitting_in_those_filled_states_eV": 0.24, "largest_spin_polarisation_of_a_current_percent": null, "is_clearly_below_other_sorts_of_order": null, "best_other_order_less_best_altermagnet_meV_per_magnetic_atom": 8.2}, "ground_state": {"method": "r²SCAN", "program": "dft", "energy_above_hull_meV_per_atom": 11, "magnetic_order": "antiferromagnetic"}, "notes_on_the_results": {"notes": ["In the calculated order, spins are parallel out to 5.12 Å, and opposed in all of the Co–Co pairs at 5.44 Å and in all at 6.78 Å. The real crystal's pattern can be another.", "It is an altermagnet, of d-wave type. No translation or inversion takes one spin's atoms to the other's, but a fourfold rotation does. So the two spins' bands are split, with a sign that changes across two surfaces through Γ. Of the orders that were searched, the best that isn't an altermagnet lies 8.2 meV per Co higher. That compares the best order of each sort on the structure and k-points of the search's rougher runs, and so leaves out what each gains by relaxing. An order that alternates from cell to cell is no altermagnet. For each of the 5 distinct ways to double the cell, the one that is most like this order was also run, with no atom moved from this order's own relaxed structure. The lowest of those, which alternates across the (100) planes, lies 8.7 meV per Co higher. Of the others, 1 couldn't be compared, since it turned into an altermagnet as the electrons converged. The energy that is given for the best other order counts the lowest of the doubled cells too.", "The splittings leave out spin–orbit coupling, and are between each band and the same band of the other spin at its k-point. A mean splitting is over a mesh of 251 k-points that is skewed to keep off the planes where symmetry allows no splitting. The largest splitting found in the top 1 eV of the filled states is 0.24 eV, between −0.09 and +0.15 eV from the Fermi level, at a point near k = (0.3, 0.3, 0.5). Bands are paired in order of energy, which understates a splitting where they cross. By BoltzTraP2, at 300 K and with one relaxation time for both spins, a current is polarised by 5% at most, which is less than the k-mesh resolves. Here k is in the reciprocal axes of the conventional cell."]}, "run_times": {"this_property": ["r²SCAN single point with band energies (20 atoms, 252 k-points, bands at 125 k-points, spin-polarised): 51 s on 16 vCPUs (AMD EPYC).", "BoltzTraP2, band interpolation and Boltzmann transport for one spin (20 atoms, 10 bands, 108 irreducible k-points): 4 s on 16 vCPUs (AMD EPYC).", "r²SCAN single point, 9 runs (spin-polarised): from 19 s (20 atoms, 96 k-points) to 2.0 min (40 atoms, 48 k-points) on 16 vCPUs (AMD EPYC), summing to 9.6 min.", "Together these used 2.8 vCPU-hours."]}}